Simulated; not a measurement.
{"step": "cyclo[CH2CHCHCHCHCHCHCH]* + O* → cyclo[CHCHCHCHCHCHCHCH]* + OH*", "face": "Cu(111)", "about": "Part of a network of reactions for the thermal atomic layer deposition of Cu on itself. The slab was cut from the crystal at rev-vdW-DF2's lattice (a = 3.608 Å), and is 6.2 Å thick, with its lowest 50% of atoms held. In rev-vdW-DF2's tests of this slab with Cl, CO and an adatom, a finer k-mesh than the energies' moved an energy of adsorption by up to 0.02 eV (1.4%), a wider cell (where the site was the same) by 0.03 eV (2.2%), and more held layers by 0.04 eV (3.0%), where the percentages are of those energies' mean size.", "method": "Plane-wave PAW DFT in our DFT code. rev-vdW-DF2 made the structures and vibrations, from starts that learned potentials proposed, and r²SCAN+rVV10, optB88-vdW and RPBE are single points on those structures. optB88-vdW is close kin to rev-vdW-DF2, so their agreement shows little, and RPBE has no dispersion, so it binds large fragments too weakly. A star marks what is adsorbed. Each fragment is alone in its cell on a clean face, where a film that grows is crowded and rough. Energies are electronic, with no zero-point energy unless they say so. The slab is Cu64, with its lowest 32 atoms held, in a cell of 0.90 nm² by 22.5 Å, with a dipole correction. Its k-mesh is 2×2 shifted for structures and 4×4 shifted for energies, which are extrapolated from a Gaussian smearing of 0.2 eV. Each energy had a search for lower electronic states. rev-vdW-DF2's also tested for a magnet, and the other methods have spin only where it found one. Wavenumbers are with the slab held still, so by the reduced mass the stretch of a bond to one of its atoms is too low, by up to about half where that atom is much the lighter. Reactants and products are each at their lowest found, and apart, from runs that aren't among those timed here. Atoms count as bonded within 1.22 times the sum of their covalent radii plus 0.1 Å, and hollows of different stacking aren't told apart.", "search": "The learned potential PET-MAD began 18 scans and 40 guesses with the bonds half made, and refined the lowest, which it also tried at 24 other places. Another learned potential climbed from 32 copies of the lowest tops. DFT tried 4 of the lowest paths, and a lower one may exist. Moves between sites and conformers are taken to be faster than the step. One calculator jumped between all these structures, which is the likely cause of any warning on its trajectory's energy.", "known_errors": ["Against 15 barriers of small molecules on Ru, Rh, Ir and NiAl, derived from measurements (three are those of functionals that match molecular beams, one of them RPBE), the mean absolute error was 0.41 eV (46% of the mean size) in rev-vdW-DF2, 0.50 (55%) in r²SCAN+rVV10, 0.35 (39%) in optB88-vdW and 0.16 (18%) in RPBE. On average rev-vdW-DF2 put the 7 from the gas 0.56 eV (77%) too low, the 5 splittings on the surface 0.29 eV (31%) too low and the 3 recombinations 0.28 eV (22%) too high. In rev-vdW-DF2, 29 differences between them of over 0.2 eV (0.87 on average) were 58% off, and 86% had the right sign. So rev-vdW-DF2 missed our pass mark (0.2 eV and 25%, with differences under 50% off and 85% right in sign). RPBE met it. Trends between faces are barely tested. No measured case had a halogen, a precursor or a large ligand, or was on Mo or a silicide.", "A random 162 steps were searched again on PET-MAD alone, about three times as hard and from another seed. In rev-vdW-DF2 its top was over 0.1 eV lower (about 14% of a typical barrier) in 24, and that much higher in 11. Only 10 of the lower ones were converged saddles that lead to the products, and those were at most 0.5 eV lower.", "As a test of the program alone, VASP made r²SCAN+rVV10 single points on the same structures for 1099 steps of smaller fragments without spin. Its barriers differed from our DFT code's by a mean 0.004 eV (0.6% of their mean size), and by at most 0.03."], "outcome": "The top is a saddle that was converged on DFT's forces, with a negative curvature along its mode. DFT relaxations from its two sides gave the structures before and after it. Those could stop at 0.05 eV/Å, so either may be a shelf and no true minimum.", "top_above_the_reactants_eV": {"rev-vdW-DF2": 0.48, "r²SCAN+rVV10": 0.58, "optB88-vdW": 0.48, "RPBE": 0.44, "range": "0.14 eV, 28% of their mean size (0.10 eV without RPBE)"}, "reaction_energy_eV": {"rev-vdW-DF2": -0.69, "r²SCAN+rVV10": -0.8, "optB88-vdW": -0.65, "RPBE": -0.6, "range": "0.20 eV, 29% of their mean size (0.15 eV without RPBE)", "signs": "agree"}, "rates": {"about": "By transition-state theory, at kT/h over the highest in free energy of the top and the two sides, with no tunnelling, diffusion or count of equivalent paths. Where two fragments meet, a constant is per site, and is to be multiplied by both coverages. The adsorbate's atoms vibrate harmonically on a rigid slab, with imaginary modes and those under 50 cm⁻¹ raised to that, which understates the entropy of what is loosely bound.", "°C": [200, 300, 400], "forward": {"rev-vdW-DF2_zero_point_change_to_the_top_eV": -0.13, "rev-vdW-DF2_prefactor_over_the_top_at_300_°C_per_s": "9.0e+12", "log10_rate_constant_per_s": {"rev-vdW-DF2": [9.2, 9.9, 10.4], "r²SCAN+rVV10": [8.1, 9.0, 9.6], "optB88-vdW": [9.2, 9.9, 10.4], "RPBE": [9.7, 10.3, 10.7], "range": [1.6, 1.3, 1.1], "range_without_RPBE": [1.1, 0.9, 0.8]}}, "backward": {"rev-vdW-DF2_zero_point_change_to_the_top_eV": -0.1, "rev-vdW-DF2_prefactor_over_the_top_at_300_°C_per_s": "3.5e+12", "log10_rate_constant_per_s": {"rev-vdW-DF2": [1.2, 3.1, 4.5], "r²SCAN+rVV10": [-1.0, 1.3, 3.0], "optB88-vdW": [1.6, 3.5, 4.8], "RPBE": [2.6, 4.3, 5.5], "range": [3.6, 3.0, 2.5], "range_without_RPBE": [2.6, 2.2, 1.8]}}}, "in_rev-vdW-DF2": {"apart": {"cyclo[CH2CHCHCHCHCHCHCH]*": "C to 1 Cu (×5)", "O*": "O to 3 Cu", "cyclo[CHCHCHCHCHCHCHCH]*": "C to 1 Cu (×7)", "OH*": "O to 3 Cu"}, "along_the_path": {"before": {"eV_against_the_top_on_the_structures_mesh": -0.49, "parting_C9–H11_Å": 1.1, "forming_H11–O18_Å": 2.36, "bonded": "C to 1 Cu (×5); O to 3 Cu"}, "top": {"eV_against_the_top_on_the_structures_mesh": 0.0, "parting_C9–H11_Å": 1.28, "forming_H11–O18_Å": 1.36, "bonded": "C to 1 Cu (×3); O to 3 Cu"}, "after": {"eV_against_the_top_on_the_structures_mesh": -1.04, "parting_C9–H11_Å": 3.37, "forming_H11–O18_Å": 0.97, "bonded": "C to 1 Cu (×8); O to 3 Cu"}}, "at_the_top": {"bonds_to_the_slab_Å": {"C1–Cu(s)": [2.28], "C3–Cu(s)": [2.23], "C14–Cu(s)": [2.3], "O18–Cu(s)": [1.94, 1.95, 1.96]}, "own_bonds_Å": {"C1–C3": 1.41, "C3–C5": 1.44, "C5–C7": 1.39, "C7–C9": 1.45, "C9–H11": 1.28, "C9–C12": 1.44, "C12–C14": 1.39, "C1–C16": 1.42, "C14–C16": 1.44}, "bader_charge_e": -1.16, "bader_charges_e": {"C1": -0.08, "C3": -0.1, "C5": -0.09, "C7": -0.06, "C9": -0.12, "C12": -0.04, "C14": -0.1, "C16": -0.12, "O18": -1.02}, "work_function_eV": {"clean": 5.02, "with_it": 4.17}, "d_band_centre_of_the_bonded_atoms_when_clean_eV": -2.44, "largest_move_of_a_slab_atom_Å": 0.15, "wavenumbers_cm-1": "991i 59 68 70 134 158 178 218 281 300 311 328 358 437 461 543 688 694 705 713 743 762 773 790 865 868 885 912 926 933 967 1100 1148 1209 1254 1278 1283 1308 1366 1399 1418 1434 1449 1468 1502 1530 2941 2955 2966 2995 3009 3021 3024 3025", "structure_Å": "C1 0.00 0.00 2.26; H2 1.07 -0.18 2.39; C3 -0.76 -1.18 2.26; H4 -0.16 -2.09 2.40; C5 -2.17 -1.47 2.31; H6 -2.36 -2.56 2.25; C7 -3.32 -0.77 2.65; H8 -4.20 -1.41 2.77; C9 -3.63 0.61 2.98; H10 -4.27 0.68 3.87; H11 -4.62 0.82 2.20; C12 -2.83 1.81 2.82; H13 -3.41 2.71 3.07; C14 -1.55 2.12 2.37; H15 -1.36 3.20 2.38; C16 -0.33 1.38 2.16; H17 0.56 2.03 2.26; O18 -5.56 0.91 1.22; Cu(s) -0.46 -0.64 0.12; Cu(s) -1.80 1.70 0.12; Cu(s) -4.30 1.70 -0.04; Cu(s) -5.62 -0.65 0.07; Cu(s) -6.96 1.68 0.09"}}, "run_times": ["a search for a fragment's poses with the learned potential PET-MAD (81 atoms): 841 s on 16 vCPUs (AMD EPYC).", "a search for a step's saddles with the learned potential PET-MAD (82 atoms): 1,490 s on 16 vCPUs (Intel Xeon).", "rev-vdW-DF2 search for a saddle and its ends in our DFT code, with the learned potential PET-MAD choosing the steps, 2 runs (82 atoms): 443 to 1,014 s each on 16 vCPUs (AMD EPYC).", "rev-vdW-DF2 relaxation of a slab in our DFT code (64 atoms): 33 s on 16 vCPUs (AMD EPYC).", "rev-vdW-DF2 single point on a slab in our DFT code, with a search for lower electronic states, 3 runs (64 to 82 atoms): 61 to 512 s each on 16 vCPUs (AMD EPYC, Intel Xeon).", "r²SCAN+rVV10 single point on a slab in our DFT code, with a search for lower electronic states, 2 runs (64 to 82 atoms): 156 to 265 s each on 16 vCPUs (AMD EPYC).", "optB88-vdW single point on a slab in our DFT code, with a search for lower electronic states, 2 runs (64 to 82 atoms): 51 to 159 s each on 16 vCPUs (AMD EPYC, Intel Xeon).", "RPBE single point on a slab in our DFT code, with a search for lower electronic states, 2 runs (64 to 82 atoms): 42 to 165 s each on 16 vCPUs (AMD EPYC, Intel Xeon).", "searches for saddles and their ends with a learned potential, and not DFT (82 atoms): 22 s on one shared H100.", "rev-vdW-DF2 force constants of an adsorbate by finite differences in our DFT code, 3 runs (82 atoms): 630 to 974 s each on 16 vCPUs (AMD EPYC, Intel Xeon)."]}